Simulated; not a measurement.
{"material": "amorphous Zr₀.₉Nb₀.₁O₁.₄₉N₀.₃₇ on SiGe", "family": "amorphous insulators on silicon, germanium and other cubic channels", "design": {"channel": "SiGe", "host": "Zr", "guest": "Nb", "share": 0.1, "nitrogen": 0.2}, "what": "one cell of amorphous Zr₀.₉Nb₀.₁O₁.₄₉N₀.₃₇", "formula": "Nb4Zr33N14O55", "method": "Quenched from the melt with the learned potential PET-MAD, which also gave the vibrations, and relaxed with its cell in r²SCAN (our DFT code). The gap with vibrations is from one snapshot, so its difference from the gap at rest is noisy. A gap is at Γ. It passes over one filled level for every 20 anions, and up to as many empty ones that are spread over fewer than ten atoms. The optical permittivity is from r²SCAN in VASP.", "check_against_measurements": {"summary": "This method failed its check, against internal photoemission from one group on 12 channels and photoemission from seven groups on silicon. Between channels, a change in the insulator's conduction edge over the channel's valence edge was 0.68 eV off (root mean square), where 0.5 was allowed and predicting no change gives 0.70. A change of insulator was 0.69 eV off for electrons, against 0.64, and 0.87 for holes, against 0.92. Without silica, both were about twice as far off as predicting no change. Against internal photoemission, the conduction edges of insulators other than silica lay 0.5 eV too low on silicon, on average, and 0.5 eV too high on germanium. Barriers for holes were 0.7 eV too high on average, and Al₂O₃'s and HfO₂'s on silicon 0.9 to 2.3 eV too high. Nine of the alloy channels weren't compared, SiGe among them. The channel's gap, which the barrier for electrons subtracts, is unchecked, as are the density, the permittivity and the bonds.", "properties": {}}, "caveats": ["By our own rule, a cell is partly crystallised if its cations' strongest Bragg peak is over half a perfect crystal's. Glassy ones have 0.15 to 0.4 of it, and some lie between.", "The hybrid's gaps of these glasses can miss those of real films by about 2 eV either way. Silica's is 9.9 eV against a measured 8.9 (Afanas'ev and Stesmans, 2000)."], "quench_ps": 14.4, "partly_crystallised": false, "density_g_cm3": 5.526, "optical_permittivity_zz": 5.564, "gap_ev": {"r2scan": 2.93, "hse06": 3.79, "dielectric_dependent_pbe0": 3.981, "dielectric_dependent_pbe0_with_vibrations": 3.853}, "cations": {"Nb": {"anions_around": 5.75, "median_bond_angstrom": 1.974}, "Zr": {"anions_around": 6.727, "median_bond_angstrom": 2.163}}, "largest_force_left_ev_angstrom": 0.039, "structure_from_learned_potential": {"lattice_angstrom": [[11.141, 0.0, 0.0], [0.0, 11.141, 0.0], [0.0, 0.0, 11.141]], "sites_fractional": [["O", 0.9989, 0.3867, 0.6763], ["Nb", 0.1445, 0.4483, 0.6192], ["Zr", 0.0517, 0.2364, 0.7973], ["Zr", 0.9551, 0.312, 0.3681], ["Zr", 0.2574, 0.4687, 0.9281], ["Zr", 0.36, 0.855, 0.5193], ["O", 0.4951, 0.1723, 0.1127], ["O", 0.2963, 0.7209, 0.0748], ["O", 0.6535, 0.583, 0.0181], ["N", 0.0141, 0.8419, 0.6304], ["O", 0.8136, 0.5677, 0.6166], ["O", 0.341, 0.9854, 0.2455], ["O", 0.6536, 0.6314, 0.3817], ["Zr", 0.3454, 0.8921, 0.0923], ["O", 0.7229, 0.8058, 0.9264], ["Zr", 0.8021, 0.3992, 0.6666], ["Nb", 0.784, 0.1213, 0.8246], ["Zr", 0.5153, 0.4291, 0.7094], ["Nb", 0.394, 0.692, 0.7479], ["Zr", 0.3548, 0.173, 0.6258], ["O", 0.3677, 0.4943, 0.0835], ["O", 0.1284, 0.8718, 0.8976], ["O", 0.0626, 0.3325, 0.2064], ["N", 0.8365, 0.0338, 0.9531], ["N", 0.4984, 0.8331, 0.6538], ["Zr", 0.8222, 0.9998, 0.3289], ["Zr", 0.114, 0.7404, 0.4694], ["N", 0.1737, 0.1187, 0.6784], ["O", 0.3997, 0.0515, 0.766], ["Zr", 0.2287, 0.0029, 0.82], ["N", 0.4515, 0.5782, 0.6205], ["O", 0.9251, 0.6929, 0.7982], ["O", 0.8506, 0.2879, 0.822], ["O", 0.1243, 0.5463, 0.038], ["O", 0.6716, 0.4584, 0.795], ["Zr", 0.1629, 0.2174, 0.0726], ["N", 0.3097, 0.6969, 0.447], ["Zr", 0.7114, 0.9307, 0.0713], ["Zr", 0.0149, 0.9705, 0.0339], ["O", 0.4458, 0.2696, 0.7664], ["O", 0.2373, 0.6278, 0.83], ["O", 0.7363, 0.8552, 0.4034], ["N", 0.4686, 0.7564, 0.8892], ["Zr", 0.9703, 0.4358, 0.0881], ["Zr", 0.8249, 0.6745, 0.0006], ["O", 0.9197, 0.7033, 0.4639], ["O", 0.649, 0.2244, 0.926], ["O", 0.8138, 0.1968, 0.3067], ["O", 0.4773, 0.6464, 0.2452], ["Zr", 0.7088, 0.408, 0.9647], ["O", 0.0766, 0.3394, 0.9637], ["O", 0.9732, 0.7824, 0.0302], ["O", 0.5745, 0.9986, 0.9496], ["O", 0.4313, 0.5233, 0.8639], ["O", 0.9307, 0.1027, 0.7179], ["O", 0.5447, 0.1087, 0.5213], ["O", 0.1026, 0.4078, 0.4526], ["Zr", 0.4244, 0.3434, 0.1634], ["O", 0.0914, 0.1787, 0.4069], ["Zr", 0.8269, 0.6339, 0.3243], ["Zr", 0.4435, 0.5769, 0.4184], ["O", 0.737, 0.8217, 0.666], ["O", 0.2015, 0.3775, 0.7749], ["O", 0.5963, 0.377, 0.1135], ["Zr", 0.1713, 0.0288, 0.3231], ["N", 0.6536, 0.0265, 0.2221], ["O", 0.6703, 0.0349, 0.73], ["O", 0.7734, 0.0609, 0.5029], ["O", 0.3012, 0.3468, 0.5673], ["O", 0.3262, 0.289, 0.9933], ["O", 0.1573, 0.8889, 0.1503], ["Zr", 0.2463, 0.2974, 0.3936], ["Zr", 0.4704, 0.154, 0.9216], ["Zr", 0.686, 0.226, 0.4718], ["Zr", 0.5937, 0.7868, 0.2869], ["O", 0.0859, 0.6882, 0.2997], ["N", 0.1041, 0.1092, 0.9248], ["O", 0.9163, 0.5993, 0.1537], ["O", 0.879, 0.9544, 0.1624], ["N", 0.5043, 0.904, 0.4069], ["N", 0.1199, 0.612, 0.6164], ["O", 0.866, 0.5053, 0.9456], ["O", 0.3251, 0.0323, 0.981], ["O", 0.2831, 0.231, 0.2221], ["Zr", 0.6347, 0.9378, 0.5462], ["Zr", 0.112, 0.7072, 0.129], ["Nb", 0.8677, 0.7255, 0.6378], ["Zr", 0.5933, 0.874, 0.8134], ["N", 0.3257, 0.134, 0.4404], ["O", 0.3791, 0.4233, 0.3369], ["O", 0.2665, 0.8225, 0.7036], ["O", 0.5748, 0.2477, 0.3192], ["N", 0.6367, 0.354, 0.587], ["O", 0.5209, 0.8294, 0.1169], ["Zr", 0.4751, 0.0777, 0.3326], ["Zr", 0.0351, 0.0144, 0.5709], ["N", 0.1885, 0.9205, 0.4764], ["O", 0.8222, 0.3188, 0.0881], ["Zr", 0.4776, 0.6401, 0.0454], ["O", 0.7462, 0.7572, 0.1749], ["Zr", 0.68, 0.2139, 0.1662], ["Zr", 0.1036, 0.7389, 0.7724], ["O", 0.9903, 0.9759, 0.3915], ["O", 0.8632, 0.4604, 0.3304], ["O", 0.8586, 0.2902, 0.5218], ["O", 0.0751, 0.092, 0.1662]]}, "structure_after_r2scan": {"lattice_angstrom": [[11.084, 0.168, 0.174], [0.168, 11.25, -0.594], [0.174, -0.594, 10.78]], "sites_fractional": [["O", 0.9943, 0.4055, 0.7054], ["Nb", 0.1365, 0.4609, 0.6406], ["Zr", 0.0223, 0.2342, 0.809], ["Zr", 0.9647, 0.3002, 0.365], ["Zr", 0.253, 0.4454, 0.9307], ["Zr", 0.3604, 0.8935, 0.5303], ["O", 0.5172, 0.1809, 0.0838], ["O", 0.3041, 0.7292, 0.0712], ["O", 0.6573, 0.6009, 0.0305], ["N", 0.0168, 0.8655, 0.702], ["O", 0.8285, 0.5777, 0.5637], ["O", 0.3452, 0.9853, 0.2086], ["O", 0.6502, 0.6231, 0.378], ["Zr", 0.3656, 0.8961, 0.0343], ["O", 0.7364, 0.8133, 0.9243], ["Zr", 0.8072, 0.4281, 0.6603], ["Nb", 0.743, 0.1494, 0.8255], ["Zr", 0.5245, 0.4077, 0.7228], ["Nb", 0.4077, 0.697, 0.6956], ["Zr", 0.2925, 0.1931, 0.636], ["O", 0.3514, 0.4937, 0.0956], ["O", 0.1855, 0.8685, 0.9321], ["O", 0.0875, 0.3347, 0.2114], ["N", 0.7413, 0.1033, 0.9832], ["N", 0.5102, 0.8217, 0.639], ["Zr", 0.827, 0.9603, 0.3064], ["Zr", 0.1497, 0.7239, 0.4847], ["N", 0.1192, 0.1136, 0.6698], ["O", 0.3461, 0.0257, 0.6927], ["Zr", 0.1926, 0.984, 0.7912], ["N", 0.4733, 0.5474, 0.6165], ["O", 0.9184, 0.6702, 0.8048], ["O", 0.8342, 0.3045, 0.8254], ["O", 0.1216, 0.5449, 0.0366], ["O", 0.6802, 0.4883, 0.7958], ["Zr", 0.1743, 0.2051, 0.0643], ["N", 0.3412, 0.7022, 0.4941], ["Zr", 0.6808, 0.9457, 0.069], ["Zr", 0.0385, 0.9582, 0.0472], ["O", 0.4302, 0.2473, 0.7466], ["O", 0.2191, 0.5657, 0.7978], ["O", 0.7366, 0.834, 0.4009], ["N", 0.4631, 0.7424, 0.8657], ["Zr", 0.973, 0.4501, 0.1212], ["Zr", 0.8362, 0.6902, 0.0167], ["O", 0.9475, 0.7464, 0.4719], ["O", 0.6125, 0.2762, 0.8747], ["O", 0.8233, 0.1984, 0.2973], ["O", 0.4757, 0.6429, 0.2395], ["Zr", 0.7167, 0.4262, 0.9687], ["O", 0.0816, 0.3324, 0.9757], ["O", 0.0082, 0.7634, 0.0022], ["O", 0.5254, 0.9724, 0.9478], ["O", 0.4337, 0.4952, 0.8844], ["O", 0.891, 0.0978, 0.7312], ["O", 0.5649, 0.104, 0.5055], ["O", 0.0972, 0.4158, 0.4666], ["Zr", 0.4316, 0.3497, 0.1583], ["O", 0.1047, 0.1898, 0.3969], ["Zr", 0.8323, 0.6252, 0.3794], ["Zr", 0.4656, 0.5734, 0.4208], ["O", 0.7517, 0.8303, 0.6635], ["O", 0.1932, 0.328, 0.769], ["O", 0.6069, 0.3875, 0.1209], ["Zr", 0.1757, 0.0203, 0.3295], ["N", 0.6594, 0.0295, 0.2452], ["O", 0.6276, 0.0377, 0.7456], ["O", 0.792, 0.0446, 0.5028], ["O", 0.291, 0.3645, 0.567], ["O", 0.333, 0.2844, 0.9859], ["O", 0.1218, 0.8764, 0.1924], ["Zr", 0.2463, 0.3076, 0.3864], ["Zr", 0.4642, 0.1507, 0.904], ["Zr", 0.7004, 0.2117, 0.4623], ["Zr", 0.5916, 0.7765, 0.276], ["O", 0.1499, 0.6423, 0.3146], ["N", 0.0736, 0.0952, 0.9239], ["O", 0.9292, 0.6361, 0.1891], ["O", 0.8727, 0.9702, 0.1201], ["N", 0.4981, 0.9048, 0.4005], ["N", 0.0849, 0.6238, 0.6289], ["O", 0.877, 0.5148, 0.9752], ["O", 0.3094, 0.0557, 0.9493], ["O", 0.3087, 0.2293, 0.2156], ["Zr", 0.6403, 0.9422, 0.5421], ["Zr", 0.1341, 0.699, 0.1525], ["Nb", 0.9003, 0.7408, 0.6547], ["Zr", 0.601, 0.8515, 0.8067], ["N", 0.3216, 0.1308, 0.4431], ["O", 0.3838, 0.4284, 0.3395], ["O", 0.2492, 0.8004, 0.711], ["O", 0.577, 0.2482, 0.3191], ["N", 0.6545, 0.3468, 0.5913], ["O", 0.5262, 0.8234, 0.1084], ["Zr", 0.4751, 0.0806, 0.3251], ["Zr", 0.9914, 0.0055, 0.5796], ["N", 0.1797, 0.9066, 0.4781], ["O", 0.8307, 0.3325, 0.0895], ["Zr", 0.4675, 0.628, 0.0371], ["O", 0.7541, 0.8003, 0.1704], ["Zr", 0.6981, 0.2238, 0.1581], ["Zr", 0.1071, 0.7176, 0.8184], ["O", 0.9885, 0.9952, 0.3838], ["O", 0.8896, 0.4583, 0.3126], ["O", 0.8737, 0.2891, 0.5252], ["O", 0.1022, 0.0887, 0.1688]]}, "run_times": ["r²SCAN and HSE06 on the channel's crystal in our DFT code (8 atoms): 40 s on 16 vCPUs (AMD EPYC).", "melt, quench and vibrations of the glass with PET-MAD, 6 runs (106 atoms): 1,723 to 1,831 s each on 4 vCPUs (Intel Xeon).", "r²SCAN relaxation of the glass in our DFT code, 6 runs (106 atoms): 242 to 762 s each on 16 vCPUs (AMD EPYC, Intel Xeon).", "levels of the glass in our DFT code, once with HSE06 and twice with dielectric-dependent PBE0, 6 runs (106 atoms): 214 to 506 s each on 16 vCPUs (AMD EPYC, Intel Xeon).", "melt and quench of the insulator on the channel with PET-MAD, 10 runs (220 atoms): 772 to 1,975 s each on 16 vCPUs (AMD EPYC, Intel Xeon).", "r²SCAN relaxation of the stack in our DFT code, 10 runs (220 atoms): 155 to 666 s each on 16 vCPUs (AMD EPYC, Intel Xeon)."]}